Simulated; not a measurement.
{"subject": "Diffusion of one W adatom on one layer of pseudomorphic Pd on W(110)", "series": ["Adatoms on one layer of pseudomorphic Pd on W(110), in which the adatom changes", "W adatoms on W(110), with a pseudomorphic cap beneath them, in which the cap changes"], "substrate": "The cell has Pd₁₆W₄₈ and one adatom, in 10.95 × 10.95 Å at 109°, and is 22.2 Å high. It was cut from the bcc crystal (a = 3.162 Å in r²SCAN+rVV10), with close-packed rows along x, and its lowest 32 atoms are held. The added element's arrangement is a chosen model, begun on the sites that continue the metal's own stacking, and wasn't compared with others, such as mixed, clustered or misfitted ones. The clean slab was relaxed in each semilocal method, also from one random shake, after which it distorted by up to 0.50 Å in r²SCAN+rVV10 (which lowers the cell by 0.97 eV). Each method keeps its own lowest structure, and the others' began from r²SCAN+rVV10's. No other reconstruction was tried, whatever the real face does.", "method": {"r²SCAN+rVV10": "Plane-wave PAW in the DFT code, with a cutoff of 450 eV (the middle of a smooth one), 3 × 3 k-points centred on Γ, Gaussian smearing of 0.15 eV extrapolated to zero, and a dipole correction. Spin is collinear, with a free moment. Each site and saddle is converged to 0.03 eV/Å on DFT's own forces, and each saddle's DFT curvature along its path is negative or nearly zero, unless a doubt says otherwise. Forces had an SCF tolerance of 1e-6 eV an atom, which is looser than the default. Each energy had the default, and the program's search for lower electronic states.", "PBEsol": "Converged in the same way at its own lattice constant (-0.2%), with a cutoff of 420 eV. Its points began at r²SCAN+rVV10's, and it had no search of its own for other sites or paths.", "RPBE": "Converged in the same way at its own lattice constant (+1.1%), with a cutoff of 420 eV. Its points began at r²SCAN+rVV10's, and it had no search of its own for other sites or paths.", "search": "The learned potential PET-MAD-S v1.6.0, corrected to this case's 30 r²SCAN+rVV10 points, proposed the structures. From 9 unlike places it found 1 site and traced 2 paths between sites, and 2 exchanges with one surface atom, of which DFT followed the lowest if it came within about 0.6 eV of the hops. Every energy here is DFT's, but which sites a saddle joins, and the stability of each point in other directions, rest on that corrected potential.", "left_out": "The energies have no zero-point or thermal part, and no spin–orbit coupling. The cell is neutral, and the surface has no defects but those named."}, "known_errors": ["No measurement on a strained, capped, alloyed or partly covered metal was compared. Against 87 measured barriers on flat faces, mostly of metals, r²SCAN+rVV10's median error is 26% (0.08 eV), more often too high than too low, which misses our mark of 20%. Between cases that share an adatom or a substrate and differ by over 0.1 eV, it has the right order in 169 of 186 pairs, with a mean error of 47% of the mean difference. The measurements have errors too, and those of different laboratories sometimes differ severalfold. On the 67 that all three have, the median errors are 25% in r²SCAN+rVV10, 26% in PBEsol and 19% in RPBE.", "Against 26 measured adsorption energies of metal atoms, nearly all on metals, r²SCAN+rVV10's median error is 26% (0.53 eV; always guessing the measured median gives 15%), and it binds too strongly in 21. That misses our mark of 10%.", "A harder search from other starts, begun on another potential, was made for 24 random cases of this sort. It changed none of 31 barriers by over 0.03 eV, and 2 more had a value in only one of the searches. Rearranged structures are only met by chance, and it met one over 0.1 eV below the usual search's lowest in 1 of those cases. In one its lowest site was 1.6 eV (20%) higher.", "In 15 random cases on flat metals, two more layers with a finer k-mesh and more vacuum changed barriers by a mean of 0.01 eV (2% of their mean size) and at most 0.03 eV, and adsorption energies by a mean of 0.04 eV (1% or less of their mean size) and at most 0.14 eV. In 1 case the larger cell gave no barrier. In one more the two cells' lowest sites were unlike structures, 2.8 eV apart.", "In 11 random cases on flat metals, a wider cell changed barriers by a mean of 0.01 eV (3% of their mean size) and at most 0.07 eV, and adsorption energies by a mean of 0.04 eV (1% of their mean size) and at most 0.11 eV. In one more the two cells' lowest sites were unlike structures, 1.1 eV apart."], "meanings": "An adsorption energy is from the clean slab and the free atom, and is negative where the atom binds. A barrier for hopping is the highest saddle on the lowest route that was found from the adatom's lowest site to a copy of it, less that site's energy. A structure counts as rearranged, and not as a site, if an atom of the slab has left its place, or if the adatom lies over 2 Å below where it would touch the slab from above (by covalent radii). In an exchange the adatom takes a surface atom's place, and that atom becomes the adatom. Its barrier also counts from the lowest site.", "energies_eV": {"barrier for hopping, in the easiest direction": {"r²SCAN+rVV10": 0.72, "PBEsol": 0.981, "RPBE": 0.668}, "barrier for exchange with a surface atom": {"r²SCAN+rVV10": 0.31, "PBEsol": 0.157, "RPBE": 0.346}, "adsorption energy": {"r²SCAN+rVV10": -3.929, "PBEsol": -4.85, "RPBE": -3.383}, "energy after an exchange, from the adatom's lowest site": {"r²SCAN+rVV10": -2.65}}, "agreement_between_methods": ["The barrier for hopping spans 0.313 eV among these 3 methods, or 40% of their mean size.", "The adsorption energy spans 1.467 eV among these 3 methods, or 36% of their mean size.", "Of the easiest hop and exchange, exchange is lower in r²SCAN+rVV10, PBEsol and RPBE.", "They agree on the sign of each energy that more than one of them gives."], "rates_per_second": {"about": "At 25, 100, 250 and 400 °C, for crossing one copy of that saddle from the site that its barrier counts from, by transition-state theory with no tunnelling or recrossing. Every method takes r²SCAN+rVV10's prefactors, which treat the adatom alone, on a held slab, as a quantum harmonic oscillator. The prefactors haven't been checked against measurements, and an error of 0.1 eV in a barrier changes a rate 49-fold at 25 °C and 5.6-fold at 400 °C.", "hopping, in the easiest direction": {"prefactor": "5.6e12, 5.6e12, 5.5e12, 5.5e12 (from vibrations of 2.8, 3.7 and 3.9 THz at the site, and 2.2 and 3.4 THz across the saddle)", "r²SCAN+rVV10": "3.8e0, 1.0e3, 6.4e5, 2.2e7", "PBEsol": "1.5e-4, 3.1e-1, 2.0e3, 2.5e5", "RPBE": "2.9e1, 5.3e3, 2.0e6, 5.5e7", "fastest_over_slowest": "2.0e5, 1.7e4, 1.0e3, 2.2e2"}, "exchange with a surface atom": {"prefactor": "5.6e12, 5.6e12, 5.5e12, 5.5e12 (assumed to be that for hopping in the easiest direction, so these rates may be tenfold off or more)", "note": "The barrier is under 3 kT from 400 °C in PBEsol. The motion is then no longer by separate hops, and the rate is only a scale.", "r²SCAN+rVV10": "3.2e7, 3.6e8, 5.7e9, 2.6e10", "PBEsol": "1.2e10, 4.2e10, 1.7e11, 3.7e11", "RPBE": "7.9e6, 1.2e8, 2.6e9, 1.4e10", "fastest_over_slowest": "1.6e3, 3.6e2, 66, 26"}}, "routes_in_r²SCAN+rVV10": {"barrier for hopping, in the easiest direction": "Routes of this height span the whole plane. On the corrected potential one of them has 1 move, of 2.7 Å, and advances by (-2.7, 0.0) Å.", "barrier for exchange with a surface atom": "On the corrected potential the Pd atom that is pushed out ends 2.9 Å from where the adatom was, along [001]."}, "sites_and_saddles_in_r²SCAN+rVV10": {"lowest site": {"place": "a long bridge (the lattice's own site)", "nearest_neighbours_A": "2 Pd at 2.39, 1 Pd at 2.48, 1 Pd at 2.57", "height_over_the_clean_slab's_outermost_atom_A": 1.54, "most_displaced_atom_of_the_slab": "Pd, by 0.36 Å", "adatom's_Bader_charge_e": 0.65, "adatom's_Hirshfeld_moment_muB": 1.6, "cell's_moment_muB": 1.57, "change_in_the_work_function_eV": 0.01, "atoms_around_the_adatom_A": "W 0.00 0.00 0.00; Pd 1.23 1.48 -1.42; Pd -0.99 -1.65 -1.43; Pd -1.66 1.17 -1.43; Pd 1.73 -1.22 -1.46; W -0.28 0.20 -3.59; Pd -3.65 -1.36 -1.55; Pd 0.07 3.90 -1.55"}, "saddle of the hop": {"energy_over_the_lowest_site_eV": 0.72, "place": "a short bridge", "nearest_neighbours_A": "1 Pd at 2.48, 1 Pd at 2.49", "height_over_the_clean_slab's_outermost_atom_A": 2.05, "most_displaced_atom_of_the_slab": "Pd, by 0.15 Å", "adatom's_Bader_charge_e": 0.38, "adatom's_Hirshfeld_moment_muB": 3.39, "cell's_moment_muB": 2.64, "change_in_the_work_function_eV": -0.27, "adatom's_rough_share_of_the_motion_along_the_path": 0.95, "atoms_around_the_adatom_A": "W 0.00 0.00 0.00; Pd -0.44 1.32 -2.06; Pd 0.63 -1.26 -2.05; Pd -2.04 -1.18 -1.97; Pd 2.30 1.24 -2.02; Pd -3.14 1.30 -2.04; Pd 3.37 -1.28 -2.03"}, "saddle of the exchange": {"energy_over_the_lowest_site_eV": 0.31, "nearest_neighbours_A": "2 Pd at 2.34, 1 Pd at 2.36, 1 Pd at 2.51, 1 W at 2.82", "height_over_the_clean_slab's_outermost_atom_A": 0.96, "most_displaced_atom_of_the_slab": "Pd, by 0.62 Å", "adatom's_Bader_charge_e": 0.67, "adatom's_Hirshfeld_moment_muB": 0.32, "cell's_moment_muB": 0.38, "change_in_the_work_function_eV": 0.09, "adatom's_rough_share_of_the_motion_along_the_path": 0.64, "atoms_around_the_adatom_A": "W 0.00 0.00 0.00; Pd -0.94 -1.98 -0.83; Pd 1.56 1.55 -0.83; Pd -1.77 1.25 -0.93; Pd 1.91 -1.35 -0.93; W -0.16 0.11 -2.81; Pd -3.53 -1.47 -0.96; Pd 0.21 3.82 -0.96; W 0.66 -2.47 -3.06; W 2.55 0.20 -3.06"}, "end of the exchange": {"energy_over_the_lowest_site_eV": -2.65, "nearest_neighbours_A": "1 Pd at 2.47, 1 W at 2.58, 2 Pd at 2.66, 1 W at 2.69, 1 W at 2.70, 1 Pd at 2.74, 1 Pd at 2.78, 1 Pd at 2.80", "height_over_the_clean_slab's_outermost_atom_A": -0.06, "most_displaced_atom_of_the_slab": "Pd, by 2.29 Å, with its neighbours 1 W at 2.47, 1 Pd at 2.68 Å", "place": "in the place of the atom that it pushed out", "adatom's_Bader_charge_e": 0.64, "adatom's_Hirshfeld_moment_muB": 0.0, "change_in_the_work_function_eV": -0.01, "atoms_around_the_adatom_A": "W 0.00 0.00 0.00; Pd -0.95 -1.24 1.92; W 0.38 1.44 -2.11; Pd 2.64 -0.28 0.15; Pd -1.09 2.42 0.11; W 1.29 -1.16 -2.06; W -1.40 -1.15 -2.00; Pd 0.71 -2.64 0.11; Pd -2.77 -0.19 0.15; Pd 1.66 2.25 0.11; W -2.36 1.40 -2.02; Pd -2.02 -2.82 0.04; W 3.11 1.37 -2.01"}}, "clean_surface": {"work_function_eV": {"r²SCAN+rVV10": 4.41, "PBEsol": 4.53, "RPBE": 4.19}, "top_layer's_d_band_centre_from_the_Fermi_level_eV": {"r²SCAN+rVV10": {"Pd": -2.68}}}, "free_atom": {"moment_muB": {"r²SCAN+rVV10": 6.0, "PBEsol": 6.0, "RPBE": 6.0}, "note": "Each is that method's lowest state, while the real atom has 4 unpaired electrons (by ASE's table)."}, "run_times": ["r²SCAN+rVV10 relaxation of a bulk metal in the DFT code (1 atoms): 9 s on 8 vCPUs (AMD EPYC).", "r²SCAN+rVV10 relaxation of a clean slab (64 atoms): 423 s on 16 vCPUs (AMD EPYC).", "search for sites and paths on the learned potential PET-MAD-S v1.6.0 (65 atoms): 127 s on 8 vCPUs (Intel Xeon).", "r²SCAN+rVV10 single points that steer the search in the DFT code, 6 runs (65 atoms): 108 to 555 s each on 16 vCPUs (AMD EPYC, Intel Xeon, Intel Xeon Platinum 8375C).", "search for sites and paths on the learned potential PET-MAD-S v1.6.0, corrected to the DFT points so far, 3 runs (65 atoms): 179 to 312 s each on 8 vCPUs (AMD EPYC, Intel Xeon).", "r²SCAN+rVV10 points that settle a minimum, and its search for lower states, in the DFT code, 3 runs (65 atoms): 319 to 1,108 s each on 16 vCPUs (AMD EPYC, AMD EPYC 9755, Intel Xeon).", "r²SCAN+rVV10 points that settle a saddle, and its search for lower states, in the DFT code, 2 runs (65 atoms): 1,086 to 1,681 s each on 16 vCPUs (Intel Xeon).", "r²SCAN+rVV10 single point of a clean slab, with the search for lower states, in the DFT code (64 atoms): 383 s on 16 vCPUs (AMD EPYC).", "r²SCAN+rVV10 states of a free atom in the DFT code (1 atoms): 31 s on 8 vCPUs (AMD EPYC).", "r²SCAN+rVV10 single points for the adatom's vibrations in the DFT code, 2 runs (65 atoms): 428 to 770 s each on 16 vCPUs (AMD EPYC, Intel Xeon).", "PBEsol relaxation of a bulk metal in the DFT code (1 atoms): 8 s on 8 vCPUs (AMD EPYC).", "PBEsol relaxation of a clean slab, 2 runs (64 atoms): 24 to 193 s each on 16 vCPUs (AMD EPYC).", "PBEsol single point of a clean slab, with the search for lower states, in the DFT code (64 atoms): 209 s on 16 vCPUs (AMD EPYC).", "PBEsol states of a free atom in the DFT code (1 atoms): 13 s on 8 vCPUs (AMD EPYC).", "PBEsol points that settle a minimum, and its search for lower states, in the DFT code (65 atoms): 356 s on 16 vCPUs (Intel Xeon).", "PBEsol points that settle a saddle, and its search for lower states, in the DFT code, 2 runs (65 atoms): 426 to 476 s each on 16 vCPUs (AMD EPYC).", "RPBE relaxation of a bulk metal in the DFT code (1 atoms): 7 s on 8 vCPUs (AMD EPYC).", "RPBE relaxation of a clean slab, 2 runs (64 atoms): 25 to 212 s each on 16 vCPUs (AMD EPYC).", "RPBE single point of a clean slab, with the search for lower states, in the DFT code (64 atoms): 267 s on 16 vCPUs (AMD EPYC).", "RPBE states of a free atom in the DFT code (1 atoms): 13 s on 8 vCPUs (AMD EPYC).", "RPBE points that settle a minimum, and its search for lower states, in the DFT code (65 atoms): 252 s on 16 vCPUs (AMD EPYC).", "RPBE points that settle a saddle, and its search for lower states, in the DFT code, 2 runs (65 atoms): 730 to 1,004 s each on 16 vCPUs (Intel Xeon)."]}